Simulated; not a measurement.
{"film": "amorphous In–Mg oxide (In:Mg = 5:1)", "defect": "an oxygen vacancy", "series": "Oxygen vacancies in amorphous In–Mg oxide (In:Mg = 5:1), from site to site", "method": "Plane-wave PAW DFT in our DFT code, at the one k-point (¼, ¼, ¼) and at the film's own fixed lattice. r²SCAN found the structures, with the middle of a smooth cutoff at 330 eV in the searches and then at 540 eV. HSE06, DD-PBE0 and HISS are single points at those structures, at 510 eV. DD-PBE0 has 1/ε∞ = 0.254 of exact exchange, by the film's calculated ε∞, and HISS is a double range-separated hybrid. An even number of electrons was relaxed without spin, and then tested for a lower magnetic state in r²SCAN, but in the hybrids only at saddles with a narrow gap. \"HSE06, relaxed\" is no single point, but has each structure converged again in HSE06. At each charge DFT relaxed starting structures about the site, and for a full shell that stayed there a learned potential proposed more. The lowest form at the site was taken, which needn't be the lowest in the cell. Where hops were searched, it then settled, step by step, into any lower minimum that it reaches with its electrons kept, either over less than 0.2 eV or, if that minimum is no hop away, by a way no higher than its lowest hop. Values are for the settled form unless they say otherwise. A vacancy lies at that O site of the perfect film which is left over when all O are matched to those by the least movement, so it can move while trapped electrons stay on some of the same metals. An ionised one often settles at another site, and its main level then includes that move. Annealing, which wasn't done, would let an ionised one find lower sites and the glass close up further about it, and so raise its levels. Where no other start held two electrons, some moved metals or an O by 1 to 3 Å to make room for them, and how fast such a form arises is unknown. A formation energy has the Fermi level at the conduction edge, counts O from ½O₂ and H from ½H₂ at rest, and has Kumagai and Oba's correction for a charge's images. A level (q/q′) is the Fermi level at which those charges tie. Levels are counted from the same method's conduction edge in the perfect cell, with its atoms at rest, so a negative one is in the gap and a positive one in the band. That edge is at Γ, from a 2×2×2 mesh. Electrons that spread over more than a quarter of the atoms are the band's, and give no value. Atoms' shares and charges, lengths and harmonic wavenumbers are r²SCAN's. A free energy adds the ideal gas and three modes for each atom that comes or goes, and no other change in the film's vibrations or edges. To see whether the glass itself had relaxed, each full shell's form was undone, with any missing O put back in the best of up to 25 holes. A form one hop away wasn't, and may include such a gain. It's the end of one of the lowest few hops, and others may end lower. A metal counts as bonded to O and to H within 2.65 and 2.45 Å for In and 2.65 and 2.45 Å for Mg. A bond to O is broken or made if it passes that by 0.15 Å on both sides. Coordinates are in Å from the O, the vacant site, the H or the middle of two H.", "film's_making": "The film is modelled by 6 cubic and periodic cells of 145 atoms, with no surface and no hydrogen of their own. They're fully oxidised (In at +3, Mg at +2), so no cation dopes them, and they have no carriers. A learned potential cooled each from a melt, at 30 K/ps from 1,900 to 700 K, at no pressure. Its cations began mixed at random, and cells so small can't show whether they would separate. 2 more of this film's cells were dropped for beginning to crystallise. r²SCAN relaxed the cells to zero pressure, though a cube keeps a shear stress, mostly of 1 to 2 GPa, and aged them: it put a vacancy (neutral, and +2) or a proton at each O, or a hydride beside each metal atom, relaxed, undid that and relaxed again, and kept forms that were over 0.04 eV lower with no O–O or metal–metal bond. A wider search can still find lower ones. A sputtered or ALD film isn't made so, and its structure may differ.", "known_errors": "A random sample of defects was repeated, across some tens of amorphous oxides of In or Sn with various other cations. At the same structures, 34 r²SCAN levels differed in VASP by 0.03 eV, and 70 formation energies by 0.05 (root mean squares; 2 and 4% of the gap). From each method's conduction edge, 136 levels lay on average 0.53 eV higher in r²SCAN than in the RPA with G₀W₀'s edge, and 0.38 higher in HSE06 (20 and 14% of G₀W₀'s gap). DD-PBE0's and HISS's differed from the RPA's by 2 and 4% of it (root mean squares), though their gaps are 19 and 23% wider. None of those was a one-electron level, or that of a hydroxyl's own search. The following tests are of the same methods in amorphous In–Ga–Zn oxides, and not in this film. At 34 sites r²SCAN's search was repeated with twice the effort and another seed. Of their 60 forms, 49 kept their energy within 0.05 eV. Seven came out lower, by up to 0.4 eV (about 30% of r²SCAN's gap), and four higher, by up to 0.75. Forms in five compositions were relaxed again in cells eight times as large, in r²SCAN at the lower cutoff and with no new search. Some bare vacancies then gave their electrons to the band, and fell by 0.4 to 1.5 eV (30% of r²SCAN's gap or more), so the small cell can hold forms that a film wouldn't. They were all three neutral ones whose filled level lay within 0.3 eV of the conduction edge, three of 13 from there to 0.7, and seven of nine at +1 within 0.6, but none of 13 deeper forms. With electrons kept at the defect, 39 levels moved by 0.05 eV (root mean square; 4% of that gap), and 81 formation energies by 0.06, but 20 others, in which more than five atoms move over 0.5 Å, by 0.18 (15%). Where the ionised vacancy barely stays at its site, how far it settles depends on the search. ", "lab_check": "Nothing that this method gives for defects in this film has been checked against measurements. Against six measured amorphous oxides with Sn or Mg, HSE06's gaps were on average 31% too narrow, and HISS's and DD-PBE0's 12 and 15% off (root mean squares). What follows is of the same method in oxides of In, Ga and Zn alone. We found no measured thermodynamic level or formation energy of this defect in an amorphous film, so those and their trends with composition are unchecked. In crystalline ZnO, each method makes the vacancy deep, with no stable +1 charge, as is observed. Its filled level's depth there was 32% (1.0 eV) less than its absorption peak's energy in HSE06, which misses our bar of 0.8 eV, and 9 to 11% less in DD-PBE0 and HISS. With no bar set, 53 neutral vacancies' filled levels in amorphous InGaZnO₄ were compared with the mean optical depths of states in two sorts of transistor, which were put down to vacancies only by comparison with DFT. On average HSE06's were 17 and 31% too shallow, DD-PBE0's 36 and 13% too deep, and HISS's within 15%. HSE06's gap of amorphous InGaZnO₄ is 21% under measured ones, and DD-PBE0's and HISS's are 8 to 9% over.", "cell": {"atoms": "In50 Mg10 O85", "side_Å": 12.41, "film's_density_g/cm³": 6.47}, "site": "cell 1, site 107 (In2Mg2), an O that was chosen at random, apart from its cell's others", "that_O_in_the_perfect_film": {"its_metals_(and_how_many_O_each_has)": "Mg at 2.12 Å (5 O), In at 2.14 Å (5 O), Mg at 2.15 Å (5 O), In at 2.18 Å (6 O)", "Bader_charge_e": -1.43, "electron's_potential_energy_over_the_mean_at_O_eV": 0.38, "atoms_within_3.5_Å_xyz": "O 0.00 0.00 0.00; Mg 0.39 1.82 1.02; In -1.98 -0.80 -0.08; Mg 1.60 -1.12 0.90; In 1.14 0.25 -1.84; O 1.68 2.01 -0.69; O 2.38 -1.23 -0.86; O 0.77 -1.09 2.73; O -2.85 0.95 0.64; O -1.39 -2.35 -1.43; O -0.75 1.47 2.75; O -1.95 -2.21 1.61; O -0.57 3.33 0.08"}, "cell's_gap_eV": {"r²SCAN": 1.15, "HSE06": 2.13, "DD-PBE0": 2.86, "HISS": 3.06, "HSE06, relaxed": 2.2}, "calculated_static_permittivity_in_the_correction": 14.6, "charges": [{"charge": "+2", "starting_structures": "26, of which 2 went to another place or bonding", "film's_change": {"furthest_move": "Mg by 1.03 Å", "move_over_0.5_Å": "2 Mg, 1 In and 3 O", "bonds_broken": "3 In–O and 1 Mg–O", "bonds_made": "4 In–O and 1 Mg–O"}, "atoms_within_3.5_Å_xyz": "Mg 1.93 -0.14 1.05; O 1.57 1.55 -0.20; In 1.33 0.36 -1.98; In -2.28 -0.95 -0.12; O 2.13 -1.09 -0.63; O -2.46 0.94 0.57; Mg 0.43 2.41 1.34; O 0.84 -0.95 2.51; O -1.50 -2.28 -1.48; O -0.68 1.57 2.79; O -1.77 -2.31 1.50; O -0.54 3.44 0.03", "formation_energy_eV": {"r²SCAN": 2.99, "HSE06": 3.08, "DD-PBE0": 3.73, "HISS": 4.13, "HSE06, relaxed": 3.16}, "of_which_the_images'_correction_in_r²SCAN_eV": 0.43, "a_lower_form_one_hop_away": {"hop": "the vacancy moves", "barrier_in_r²SCAN_eV": 0.38, "formation_energy_eV": {"r²SCAN": 2.41, "HSE06": 2.52, "DD-PBE0": 3.18, "HISS": 3.67, "HSE06, relaxed": 2.57}}}, {"charge": "+1", "starting_structures": "5, of which 5 gave electrons to the conduction band", "no_form": "r²SCAN found none here, and the hybrids weren't tried."}, {"charge": "0", "starting_structures": "35, of which 18 gave electrons to the conduction band", "trapped_electrons": {"of_the_highest_filled_level": "In with 4 O has 22% (and gains 0.70 e), In with 5 O has 14% (and gains 0.39 e)", "closest_of_those_metals": "In–In at 3.06 Å, against 3.74 in the perfect film"}, "film's_change": {"furthest_move": "In by 0.80 Å", "move_over_0.5_Å": "1 In", "bonds_broken": "1 In–O", "bonds_made": "2 In–O"}, "atoms_within_3.5_Å_xyz": "In -1.79 -0.40 -0.77; In 0.99 0.25 -1.86; Mg 0.50 2.20 1.19; O 1.59 1.92 -0.55; Mg 1.97 -1.29 1.08; O 2.25 -1.15 -0.80; O -2.72 0.97 0.55; O 0.83 -1.07 2.66; O -1.46 -2.36 -1.52; O -0.68 1.51 2.70; O -1.62 -2.50 1.55; O -0.55 3.44 0.09", "trapped_electrons'_Kohn–Sham_level_eV": {"r²SCAN": -0.33, "HSE06": -0.77, "DD-PBE0": -1.43, "HISS": -1.17, "HSE06, relaxed": -1.0}, "formation_energy_eV": {"r²SCAN": 3.79, "HSE06": 3.57, "DD-PBE0": 3.59, "HISS": 3.98, "HSE06, relaxed": 3.55}}], "level_(+2/0)_from_the_conduction_edge_eV": {"r²SCAN": 0.4, "HSE06": 0.24, "DD-PBE0": -0.07, "HISS": -0.08, "HSE06, relaxed": 0.2}, "that_level_with_the_lower_forms_one_hop_away_eV": {"r²SCAN": 0.69, "HSE06": 0.52, "DD-PBE0": 0.21, "HISS": 0.16, "HSE06, relaxed": 0.49}, "stable_charge_at_the_conduction_edge,_before_any_hop": {"r²SCAN": "+2", "HSE06": "+2", "DD-PBE0": "0", "HISS": "0", "HSE06, relaxed": "+2"}, "those_methods_agree_on_it": false, "notes": ["At charge 0, r²SCAN's search found a way under 0.2 eV high on which it gives electrons to the conduction band.", "In DD-PBE0 and HISS, the other charge is the stable one after that hop."], "note_on_the_runs": "A run of rough relaxations has up to four, with the time of all and the steps of the longest.", "run_times": ["rough r²SCAN relaxations of a search, in our DFT code, 31 runs (144 to 145 atoms): 88 to 1,273 s each on 4 vCPUs (AMD EPYC, Intel Xeon).", "relaxations with a learned potential, and not DFT, 2 runs (144 atoms): 7 s each on one shared H100.", "r²SCAN relaxation and single point, in our DFT code, 3 runs (144 to 145 atoms): 151 to 173 s each on 8 vCPUs (AMD EPYC).", "single points in HSE06, DD-PBE0, HISS, with the search for lower states, in our DFT code, 3 runs (144 to 145 atoms): 35 to 60 s each on one H100.", "HSE06 relaxation and single point, in our DFT code, 3 runs (144 to 145 atoms): 19 to 20 s each on one H100.", "the molecule O₂ in each method, in our DFT code (2 atoms): 59 s on one H200.", "r²SCAN force constants by finite differences, in our DFT code (145 atoms): 142 s on 8 vCPUs (AMD EPYC).", "single points in r²SCAN, HSE06, DD-PBE0, HISS, with the search for lower states, in our DFT code (145 atoms): 3,519 s on 32 vCPUs (Intel Xeon).", "single points in HSE06, with the search for lower states, in our DFT code (145 atoms): 489 s on 32 vCPUs (AMD EPYC)."]}